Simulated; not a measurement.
{"formula": "C9H7AgN2", "space_group": "P2_1", "property": "point defect", "of": {"defect": "N vacancy", "site": ["N", "2a", 0.0244, 0.5118, 0.2871]}, "method": {"name": "r²SCAN+rVV10 supercell at one k-point, searched from several starting structures in PBEsol, corrected for its size, and set against HSE06's band edges", "program": "VASP 6.6.1, with our DFT code for the band edges and the permittivity, and pydefect 0.10.1 for the correction", "known_error": "Seven anion vacancies' levels were 0.6 eV from measured ones on average; formation energies were 0.5 eV off for Schottky and Frenkel pairs, nearly all in halides, and a like calculation of neutral oxygen vacancies was 0.8 eV off."}, "notes": ["Only the nearest neighbours are listed, so longer bonds may be left out.", "The remaining notes are on the crystal's structure and ground state.", "The gap in r²SCAN+rVV10 is typically 20 to 30% too narrow, by our tests."], "caution": "Some of these results are doubtful; see the notes after them.", "structure": {"cell": {"a": 9.782, "b": 6.649, "c": 12.36, "beta": 102.23}, "sites": [["Ag", "2a", 0.0096, -0.0092, 0.3781], ["Ag", "2a", 0.0511, 0.0185, 0.8836], ["C", "2a", 0.013, 0.0152, 0.1258], ["C", "2a", 0.0429, 0.0083, 0.6285], ["C", "2a", 0.1378, 0.543, 0.9105], ["C", "2a", 0.1615, 0.4717, 0.3329], ["C", "2a", 0.1748, 0.4457, 0.445], ["C", "2a", 0.1925, 0.0442, 0.6396], ["C", "2a", 0.2141, 0.6477, 0.8444], ["C", "2a", 0.2097, 0.4721, 0.0135], ["C", "2a", 0.2205, 0.9902, 0.2301], ["C", "2a", 0.2327, 0.9841, 0.1214], ["C", "2a", 0.2621, 0.1852, 0.7159], ["C", "2a", 0.2685, 0.942, 0.5725], ["C", "2a", 0.3563, 0.6834, 0.8811], ["C", "2a", 0.3511, 0.5107, 0.0507], ["C", "2a", 0.4024, 0.2287, 0.7219], ["C", "2a", 0.409, 0.9852, 0.5789], ["C", "2a", 0.4255, 0.6172, 0.9852], ["C", "2a", 0.476, 0.1305, 0.6526], ["N", "2a", 0.0244, 0.5118, 0.2871], ["N", "2a", 0.0454, 0.4695, 0.4689], ["N", "2a", 0.082, 0.01, 0.2323], ["N", "2a", 0.1019, 0.0004, 0.056], ["H", "2a", 0.1612, 0.7026, 0.7637], ["H", "2a", 0.155, 0.3825, 0.0642], ["H", "2a", 0.2049, 0.2647, 0.7689], ["H", "2a", 0.2177, 0.8254, 0.5166], ["H", "2a", 0.2384, 0.4582, 0.2825], ["H", "2a", 0.2657, 0.4117, 0.5086], ["H", "2a", 0.3, 0.9835, 0.3053], ["H", "2a", 0.3243, 0.9696, 0.0865], ["H", "2a", 0.4117, 0.7657, 0.8279], ["H", "2a", 0.4036, 0.4568, 0.1315], ["H", "2a", 0.4538, 0.3408, 0.7803], ["H", "2a", 0.4148, 0.6656, 0.343], ["H", "2a", 0.4667, 0.904, 0.5267], ["H", "2a", 0.4642, 0.1489, -0.0152]], "relaxed_in": "r²SCAN+rVV10", "starting_structure": "a measured one from the Crystallography Open Database"}, "values": {"stable_charges": null, "transition_levels": null, "formation_energy_with_fermi_level_at_valence_band_top_eV": null, "formation_energy_with_fermi_level_in_mid_gap_eV": null}, "ground_state": {"method": "r²SCAN+rVV10", "program": "our DFT code", "energy_above_hull_meV_per_atom": 214, "magnetic_order": "none"}, "notes_on_the_results": {"notes": ["Charges from +3 to −1 were calculated, in a supercell of 152 atoms whose images lie 11.8 Å apart. There, at one mean-value k-point, away from Γ, VASP relaxed 16 defect structures with PBEsol, and then, with r²SCAN+rVV10, the best at each charge that the defect held. A relaxation stops, often at its first step in the second functional, once it is predicted to gain under 4 meV more in the first or 8 meV in the second, and that gain is counted. One that runs out of steps may have up to 50 meV left. The size correction (after Kumagai and Oba) uses a static permittivity of 3.1 to 3.8 by axis. Of two sites it is on the one that is lowest at a charge of +1, by 0.25 eV in PBEsol. Its other charges were started only there, and on another site its levels may differ. Of the four sites that N has, only three were calculated.", "The band edges are HSE06's, by our DFT code, 3.8 eV apart. Aligned by the mean electrostatic potential, HSE06's valence-band top lies 0.34 eV below r²SCAN+rVV10's, and its conduction-band bottom 0.35 eV above r²SCAN+rVV10's, whose gap is 3.09 eV with the supercell's settings. Unless it is said below, a deep level stays put while those edges move, so its depth changes by that edge's shift.", "The defect's levels aren't settled, since at a charge of +3 a run didn't finish or didn't settle.", "The study goes on without counting those runs of the defect, so none of the numbers below is settled. That leaves no calculated state at a charge of +3, though one there may be stable. It may lie far lower, so any formation energy below may be far too high, and any charge beyond those that were calculated is a guess. As the Fermi level rises through the gap, the defect's charge goes from +1 to 0, then −1. (+1/0) lies 0.25 eV above the valence-band top and 3.53 eV below the conduction-band bottom. (0/−1) lies 2.86 eV above the valence-band top and 0.92 eV below the conduction-band bottom.", "At a charge of +1, one H atom nearby moves 2.2 Å, into the empty site, and then has 1 C at 1.10 Å, while one other H atom moves 1.3 Å towards the site. At a charge of 0, with one unpaired electron and 46% of the atoms' spin on two C, one H atom nearby moves 2.4 Å, into the empty site, and then has 1 C at 1.10 Å. At a charge of −1, one H atom nearby moves 2.1 Å, into the empty site, and then has 1 C at 1.10 Å.", "Formation energy, not settled: 3.14 eV with the Fermi level in mid-gap (2.89 eV at the valence-band top and 2.22 eV at the conduction-band bottom), with a chemical potential, counted from the element at 0 K, of −0.49 eV for N, in equilibrium with elemental C, solid CH₄ from the Materials Project and solid NH₃ from the Materials Project. By these energies the crystal can't form from H₂ and N₂ at 1000 K and 1 bar (−0.71 eV for H and −1.03 eV for N), so, of the growths that its competing phases allow, the one that needs the least of those gases is taken, whether or not it is the best. These energies put the crystal 214 meV per atom above its competing phases of other formulas, so it is taken as level with them, which narrows the chemical potentials' range or fixes them.", "At a charge of −1 the defect can capture a hole from the valence-band top, which frees 2.86 eV. Its luminescence isn't settled, since its levels aren't, so these numbers are only for information. The atoms then move, by 6.6 amu^½ Å in mass-weighted distance, and give 0.57 eV to phonons, so the emission peaks at 2.29 eV. Of that relaxation, 0.04 eV is the correction for the cell's size, mostly for the ions' polarisation beyond it. The motion and its forces are only those within the cell. By the forces that set off that motion, the phonons' mean energy is 63 meV, and so the Huang–Rhys factor is 9.0. That makes the band 0.44 eV wide at half its height in the cold, and 0.48 eV at 300 K. The two states' parabolas cross 2.3 eV up, which is the classical barrier to capture without light. Any error in HSE06's gap passes into these energies.", "At a charge of +3 at least one starting structure didn't settle, or rearranged the whole cell, and is left out. It didn't settle on every site, so a lower one may have been missed.", "The remaining notes are on the crystal's structure and ground state.", "Its volume ends 9% smaller than in the measured structure from which it began. The calculation leaves out thermal and zero-point expansion."]}, "run_times": {"this_property": ["Our DFT code, r²SCAN single point, 2 runs (76 atoms): 14 s (18 k-points) and 25 s (48 k-points) on 16 vCPUs (AMD EPYC).", "Our DFT code, r²SCAN single point with band energies, 4 runs (76 atoms): from 16 s (30 k-points, bands at 4 k-points) to 39 s (18 k-points, bands at 38 k-points) on 16 vCPUs (AMD EPYC), summing to 1.9 min.", "Our DFT code, HSE06 single point with band energies (76 atoms, 8 k-points, bands at 2 k-points): 4.2 min on 32 vCPUs (AMD EPYC).", "Our DFT code, r²SCAN DFPT Γ-point phonons, permittivity and Born charges with their ground state (76 atoms, 18 k-points, further k-points of its own for the field's response): 7.0 min on 16 vCPUs (AMD EPYC).", "pydefect, finite-size charge corrections, 14 runs: 2 to 4 s each on 4 vCPUs, summing to 39 s.", "Its runs, timed or not, include those on the perfect crystal, and any on an element, but not those behind its hull of competing phases."]}}